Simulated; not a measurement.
{"formula": "La2O2Te", "space_group": "I4/mmm", "property": "relaxed structure and ground state", "method": {"name": "PBEsol", "program": "dft", "in_general": "The crystal is relaxed with density functional theory in a plane-wave PAW code, using PBEsol, a GGA functional, with spin. DFT starts from a learned potential's guess (PET-MAD or PET-OMat) where that lies near the starting structure, and from the starting structure too where the guess goes far. A few collinear magnetic orders are tried wherever a moment survives, and the relaxation keeps the starting symmetry unless such an order lowers it. All this is at 0 K, for perfectly ordered crystals, without zero-point energy, spin–orbit coupling, a Hubbard U or long-range dispersion forces.", "caveats": ["Spin–orbit coupling, which is left out, may narrow this gap. In our tests on 257 tellurides, pooled over methods from PBE and r²SCAN to hybrids and G₀W₀, it took 0.2 eV off the gap in the median, and up to 0.6."]}, "values": {"volume_Å3_per_atom": 21.6, "density_g_per_cm3": 6.72, "formation_energy_eV_per_atom": -3.046, "band_gap_eV": 2.01, "least_direct_gap_eV": 2.11, "magnetic_order": "none"}, "structure": {"cell": {"a": 4.082, "c": 12.963}, "sites": [["La", "4e", 0, 0, 0.3419], ["O", "4d", 0, 0.5, 0.25], ["Te", "2a", 0, 0, 0]], "relaxed_in": "PBEsol", "starting_structure": "a measured one from the Crystallography Open Database", "before_relaxation": {"space_group": "I4/mmm", "cell": {"a": 4.123, "c": 13.096}, "sites": [["La", "4e", 0, 0, 0.3417], ["O", "4d", 0, 0.5, 0.25], ["Te", "2a", 0, 0, 0]]}}, "measured": ["Measured at an unlisted temperature: a = 4.123 Å and c = 13.096 Å (Weber and Schleid, Zeitschrift für anorganische und allgemeine Chemie 625, 1833, 1999; COD 1522145). The relaxed volume is 3.0% smaller. In the measured cell, the relaxed fractional coordinates put every atom within 0.01 Å of its measured place."], "notes_on_the_results": {"notes": ["Relaxed La₂O₂Te: space group I4/mmm, 5 atoms in the primitive cell, 21.60 Å³ per atom, 6.72 g/cm³", "Neighbours: La has 4 O at 2.36 Å and 4 Te at 3.54 Å [LaO₄Te₄ square antiprism]. O has 4 La at 2.36 Å. Te has 8 La at 3.54 Å. The shortest La–La distance is 3.74 Å.", "Formation energy: −3.046 eV per atom, from double hcp La (space group P6_3/mmc), O₂ molecules and trigonal Te (space group P3_121).", "Magnetism: no moments survive from a start with parallel spins.", "Band gap (PBEsol): 2.01 eV, indirect, from a point near k = (0.26, 0, 0) to the zone-boundary point k = (0, 0, 1). The least direct gap is 2.11 eV, at Γ. Spin–orbit coupling, which is left out, may narrow this gap. In our tests on 257 tellurides, pooled over methods from PBE and r²SCAN to hybrids and G₀W₀, it took 0.2 eV off the gap in the median, and up to 0.6. Here k is in the reciprocal axes of the conventional cell."]}, "run_times": {"this_calculation": ["PBEsol single point, 2 runs (5 atoms): 7 s (400 k-points) and 11 s (100 k-points, spin-polarised) on 4 vCPUs.", "PBEsol relaxation (5 atoms, 100 k-points, 6 steps): 6 s on 4 vCPUs (AMD EPYC).", "PBEsol single point with band energies, 2 runs (5 atoms, 100 k-points): 13 s (bands at 19 k-points) and 16 s (bands at 61 k-points) on 4 vCPUs (Intel Xeon).", "Together these used 3.5 vCPU-minutes."]}}